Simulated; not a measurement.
{"formula": "Ag4AuGa4", "space_group": "I4/mmm", "property": "optical response and colour of a metal", "method": {"name": "r²SCAN", "program": "dft", "known_error": "In our tests on 21 metals, its reflectance near 633 nm missed the measured one by 4 percentage points in the median, but by 19 to 28 in copper, TiN and AuAl₂, and in an earlier test by 38 in VN."}, "notes": ["The spectrum is that of independent particles, without local fields or spin–orbit coupling. The free electrons' damping isn't calculated, but taken as 0.1 eV. The transitions between bands are smeared by 0.1 eV, and their lifetimes, which would smooth peaks and dips, are left out.", "A reflectance is a flat surface's at normal incidence, and the colour is that of its mirror reflection in daylight. They and ε are means over polarisations. The film is free-standing and has that mean ε, and the sunlight is AM1.5G. The sphere is far smaller than the wavelength, and a value for a range is a mean over photon energy.", "r²SCAN puts the filled d bands of Ag too high, so any transitions from them begin too low, in a true metal by some tenths of an eV.", "The lowest plasmon is taken as the first energy at which ε₁ rises through zero with an ε₂ under 2, or under 5 if that zero is sharp. The strongest peak of energy loss can lie far higher. Over 8 eV ε₁ often grazes zero, so the plasmon can be many eV wide, and another zero could have counted. Its energy hasn't been tested against measurement."], "structure": {"cell": {"a": 8.687, "c": 4.066}, "sites": [["Ag", "8h", 0.3314, 0.3314, 0], ["Au", "2a", 0, 0, 0], ["Ga", "8i", 0.3332, 0, 0]], "relaxed_in": "r²SCAN", "starting_structure": "a calculated one from the Alexandria database"}, "values": {"unscreened_plasma_energy_of_free_electrons_eV": 6.44, "least_unscreened_plasma_energy_over_polarisations_eV": 5.99, "polarisation_of_plasmon_and_onset": "along c", "lowest_plasmon_eV": 10.42, "interband_onset_eV": null, "reflectance_percent": {"450 nm": 78, "550 nm": 78, "633 nm": 79, "650 nm": 80}, "permittivity_at_633_nm": {"ε1": -26, "ε2": 23}, "interband_ε2": {"0.5 eV": 164, "0.75 eV": 88, "1 eV": 60, "1.25 eV": 49, "1.5 eV": 42, "2 eV": 21, "3 eV": 8.9, "5 eV": 3.2}, "plasmonic_quality_−ε1/ε2_at_633_nm": 1.1, "colour_CIELAB": {"L*": 91, "a*": 0, "b*": 0, "C*": 0}, "sunlight_absorbed_by_an_opaque_piece_percent": 20, "daylight_through_a_10_nm_film_percent": 16, "width_of_hyperbolic_range_eV": 0.0, "absorption_of_a_small_sphere_in_water_um2_per_um3": {"400 to 700 nm": 8.9, "700 to 1350 nm": 2.0}, "mean_interband_ε2_from_800_to_2500_nm": 72}, "ground_state": {"method": "r²SCAN", "program": "dft", "energy_above_hull_meV_per_atom": 106, "magnetic_order": "none"}, "notes_on_the_results": {"notes": ["The free electrons' plasma energy is 6.44 eV (6.0 across c and 7.3 along c). The plasmon is given for light polarised along c, where the crystal conducts best. With the transitions between bands, the lowest plasmon lies at 10.42 eV, where that polarisation's ε₁ rises through zero and ε₂, with the free electrons' part, is 1.6.", "For light polarised along c, the ε₂ of the transitions between bands is already over 1 at 0.3 eV, the lowest energy that is looked at, so no onset is given. A clear window, in which it stays under 1 just above the plasmon, is looked for only where the plasmon lies under 5 eV.", "At 633 nm, depending on the polarisation, it reflects 77% across c and 83% along c, a contrast of 5 points by the unrounded values.", "The absorption of a small sphere of it in water has no strong, clear peak between 0.5 and 5 eV, but rises to 161 μm² per μm³ by 5 eV. The sphere's plasmon needs ε₁ near −3.5 and a small ε₂."]}, "run_times": {"this_property": ["r²SCAN single point with independent-particle optics (9 atoms, 375 k-points, 121 bands, k·p interpolation between the k-points): 85 s on 4 vCPUs (Intel Xeon)."]}}